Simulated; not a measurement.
{"formula": "Sr2IrO5", "space_group": "Pnma", "property": "infrared spectrum", "method": {"name": "r²SCAN, from the harmonic vibrations at Γ and the Born charges, with those charges from Berry phases, and with the electronic permittivity in HSE06", "program": "dft", "known_error": "In our tests of r²SCAN on 200 measured infrared and Raman lines of 41 crystals, half of the frequencies were within 1.6% and nine in ten within 7%, soft ones worst, but no intensity was compared with a measurement; none of those tests was on a magnet."}, "notes": ["In our tests HSE06's electronic permittivity was 5% below the measured one in MnO, and 7 to 25% below PBEsol+U's in four oxides.", "By symmetry, the optical modes are 13Ag + 8B1g + 13B2g + 8B3g, seen in Raman spectra alone; 15B1u + 10B2u + 15B3u, seen in infrared spectra alone; and 11Au, seen in neither.", "Only a few kinds of bond are examined in naming a mode's motion, so it may also stretch others.", "The lines are at their harmonic, transverse frequencies, and a negative one is imaginary. Stability away from Γ wasn't calculated. Intensities are areas, averaged over directions and for a mole of the formula as it's written. A relative one has the largest as 100, and is null where symmetry forbids the line. Brackets give the direction of the field that is absorbed. Only the main shares of the kinetic energy are given.", "The values leave out spin–orbit coupling.", "The remaining notes are on the crystal's structure and ground state.", "With spin–orbit coupling a gap in r²SCAN is usually too narrow, so it needn't be nearer the real one than the gap without.", "The magnetic orders were compared without spin–orbit coupling, which is strong on Ir, and can change which is lowest.", "r²SCAN can choose the wrong magnetic order, or give one to a crystal that really has none."], "caution": "Some of these results are doubtful; see the notes after them.", "values": {"infrared_active_lines": 40, "strongest_line_cm-1": null, "as_calculated_for_the_unstable_structure": {"strongest_line_cm-1": 604, "its_intensity_km_per_mol": 1494, "total_intensity_km_per_mol": 7853, "highest_polar_longitudinal_frequency_cm-1": 775, "lines": [{"frequency_cm-1": -95, "symmetry": "Au", "relative_intensity": null, "raman_active": false, "kinetic_energy": "O 94%"}, {"frequency_cm-1": -67, "symmetry": "B2u (∥ b)", "relative_intensity": 0, "raman_active": false, "kinetic_energy": "O 98%"}, {"frequency_cm-1": 52, "symmetry": "B1u (∥ c)", "relative_intensity": 0, "raman_active": false, "kinetic_energy": "Sr 82%"}, {"frequency_cm-1": 57, "symmetry": "B3u (∥ a)", "relative_intensity": 7, "raman_active": false, "kinetic_energy": "Sr 67%, O 26%"}, {"frequency_cm-1": 63, "symmetry": "B2g", "relative_intensity": null, "raman_active": true, "kinetic_energy": "Sr 63%, Ir 21%, O 16%"}, {"frequency_cm-1": 66, "symmetry": "Ag", "relative_intensity": null, "raman_active": true, "kinetic_energy": "Sr 81%"}, {"frequency_cm-1": 68, "symmetry": "Au", "relative_intensity": null, "raman_active": false, "kinetic_energy": "Ir 55%, O 25%, Sr 19%"}, {"frequency_cm-1": 74, "symmetry": "B3u (∥ a)", "relative_intensity": 1, "raman_active": false, "kinetic_energy": "Sr 83%"}, {"frequency_cm-1": 78, "symmetry": "B1u (∥ c)", "relative_intensity": 0, "raman_active": false, "kinetic_energy": "Ir 53%, O 35%"}, {"frequency_cm-1": 81, "symmetry": "Ag", "relative_intensity": null, "raman_active": true, "kinetic_energy": "Sr 97%"}, {"frequency_cm-1": 83, "symmetry": "B2u (∥ b)", "relative_intensity": 1, "raman_active": false, "kinetic_energy": "O 77%, Sr 21%"}, {"frequency_cm-1": 85, "symmetry": "B2g", "relative_intensity": null, "raman_active": true, "kinetic_energy": "Sr 62%, O 23%"}, {"frequency_cm-1": 86, "symmetry": "B3g", "relative_intensity": null, "raman_active": true, "kinetic_energy": "Sr 81%, Ir 16%"}, {"frequency_cm-1": 94, "symmetry": "B1g", "relative_intensity": null, "raman_active": true, "kinetic_energy": "Sr 98%"}, {"frequency_cm-1": 97, "symmetry": "Au", "relative_intensity": null, "raman_active": false, "kinetic_energy": "Sr 85%"}, {"frequency_cm-1": 110, "symmetry": "B1g", "relative_intensity": null, "raman_active": true, "kinetic_energy": "Sr 49%, Ir 38%"}, {"frequency_cm-1": 111, "symmetry": "B3u (∥ a)", "relative_intensity": 8, "raman_active": false, "kinetic_energy": "Sr 59%, O 24%, Ir 17%"}, {"frequency_cm-1": 115, "symmetry": "Ag", "relative_intensity": null, "raman_active": true, "kinetic_energy": "Sr 50%, Ir 35%, O 15%"}, {"frequency_cm-1": 115, "symmetry": "Au", "relative_intensity": null, "raman_active": false, "kinetic_energy": "Sr 59%, O 37%"}, {"frequency_cm-1": 116, "symmetry": "B2u (∥ b)", "relative_intensity": 19, "raman_active": false, "kinetic_energy": "Sr 69%, Ir 19%"}, {"frequency_cm-1": 120, "symmetry": "B3g", "relative_intensity": null, "raman_active": true, "kinetic_energy": "Sr 68%, Ir 17%"}, {"frequency_cm-1": 125, "symmetry": "B1u (∥ c)", "relative_intensity": 5, "raman_active": false, "kinetic_energy": "Sr 71%, O 25%"}, {"frequency_cm-1": 127, "symmetry": "B3u (∥ a)", "relative_intensity": 0, "raman_active": false, "kinetic_energy": "Ir 71%, O 18%"}, {"frequency_cm-1": 132, "symmetry": "Ag", "relative_intensity": null, "raman_active": true, "kinetic_energy": "Sr 69%, Ir 25%"}, {"frequency_cm-1": 132, "symmetry": "B2g", "relative_intensity": null, "raman_active": true, "kinetic_energy": "Sr 78%, Ir 16%"}, {"frequency_cm-1": 138, "symmetry": "Ag", "relative_intensity": null, "raman_active": true, "kinetic_energy": "Sr 48%, O 28%, Ir 25%"}, {"frequency_cm-1": 140, "symmetry": "B1u (∥ c)", "relative_intensity": 2, "raman_active": false, "kinetic_energy": "O 65%, Sr 30%"}, {"frequency_cm-1": 141, "symmetry": "B3g", "relative_intensity": null, "raman_active": true, "kinetic_energy": "O 48%, Sr 39%"}, {"frequency_cm-1": 147, "symmetry": "B1g", "relative_intensity": null, "raman_active": true, "kinetic_energy": "O 56%, Sr 29%, Ir 15%"}, {"frequency_cm-1": 150, "symmetry": "B3u (∥ a)", "relative_intensity": 1, "raman_active": false, "kinetic_energy": "Sr 85%"}, {"frequency_cm-1": 152, "symmetry": "B2u (∥ b)", "relative_intensity": 2, "raman_active": false, "kinetic_energy": "Sr 68%, O 28%"}, {"frequency_cm-1": 155, "symmetry": "Au", "relative_intensity": null, "raman_active": false, "kinetic_energy": "O 59%, Sr 31%"}, {"frequency_cm-1": 156, "symmetry": "B2g", "relative_intensity": null, "raman_active": true, "kinetic_energy": "Sr 47%, Ir 43%"}, {"frequency_cm-1": 158, "symmetry": "B1u (∥ c)", "relative_intensity": 7, "raman_active": false, "kinetic_energy": "Sr 70%, Ir 23%"}, {"frequency_cm-1": 168, "symmetry": "B2g", "relative_intensity": null, "raman_active": true, "kinetic_energy": "Sr 72%, Ir 23%"}, {"frequency_cm-1": 175, "symmetry": "B1g", "relative_intensity": null, "raman_active": true, "kinetic_energy": "O 67%, Sr 20%"}, {"frequency_cm-1": 178, "symmetry": "B3g", "relative_intensity": null, "raman_active": true, "kinetic_energy": "O 65%, Ir 27%"}, {"frequency_cm-1": 187, "symmetry": "B1u (∥ c)", "relative_intensity": 4, "raman_active": false, "kinetic_energy": "Sr 87%"}, {"frequency_cm-1": 187, "symmetry": "B3u (∥ a)", "relative_intensity": 3, "raman_active": false, "kinetic_energy": "Sr 48%, O 48%"}, {"frequency_cm-1": 198, "symmetry": "Ag", "relative_intensity": null, "raman_active": true, "kinetic_energy": "Ir 46%, Sr 45%"}, {"frequency_cm-1": 199, "symmetry": "B2g", "relative_intensity": null, "raman_active": true, "kinetic_energy": "Sr 61%, Ir 28%"}, {"frequency_cm-1": 246, "symmetry": "Au", "relative_intensity": null, "raman_active": false, "kinetic_energy": "O 100%"}, {"frequency_cm-1": 247, "symmetry": "B2u (∥ b)", "relative_intensity": 6, "raman_active": false, "kinetic_energy": "O 99%"}, {"frequency_cm-1": 254, "symmetry": "B1g", "relative_intensity": null, "raman_active": true, "kinetic_energy": "O 92%"}, {"frequency_cm-1": 255, "symmetry": "B3g", "relative_intensity": null, "raman_active": true, "kinetic_energy": "O 97%"}, {"frequency_cm-1": 267, "symmetry": "B2g", "relative_intensity": null, "raman_active": true, "kinetic_energy": "O 63%, Ir 28%"}, {"frequency_cm-1": 271, "symmetry": "Ag", "relative_intensity": null, "raman_active": true, "kinetic_energy": "O 69%, Ir 25%"}, {"frequency_cm-1": 289, "symmetry": "B2u (∥ b)", "relative_intensity": 32, "raman_active": false, "kinetic_energy": "O 83%, Ir 16%"}, {"frequency_cm-1": 297, "symmetry": "Au", "relative_intensity": null, "raman_active": false, "kinetic_energy": "O 87%"}, {"frequency_cm-1": 300, "symmetry": "B1u (∥ c)", "relative_intensity": 3, "raman_active": false, "kinetic_energy": "O 94%"}, {"frequency_cm-1": 304, "symmetry": "B3u (∥ a)", "relative_intensity": 0, "raman_active": false, "kinetic_energy": "O 96%"}, {"frequency_cm-1": 316, "symmetry": "Ag", "relative_intensity": null, "raman_active": true, "kinetic_energy": "O 94%"}, {"frequency_cm-1": 322, "symmetry": "B3g", "relative_intensity": null, "raman_active": true, "kinetic_energy": "O 87%"}, {"frequency_cm-1": 322, "symmetry": "B1g", "relative_intensity": null, "raman_active": true, "kinetic_energy": "O 83%"}, {"frequency_cm-1": 331, "symmetry": "B2u (∥ b)", "relative_intensity": 29, "raman_active": false, "kinetic_energy": "O 92%"}, {"frequency_cm-1": 332, "symmetry": "B2g", "relative_intensity": null, "raman_active": true, "kinetic_energy": "O 98%"}, {"frequency_cm-1": 334, "symmetry": "Au", "relative_intensity": null, "raman_active": false, "kinetic_energy": "O 90%"}, {"frequency_cm-1": 338, "symmetry": "B3g", "relative_intensity": null, "raman_active": true, "kinetic_energy": "O 95%"}, {"frequency_cm-1": 341, "symmetry": "B3u (∥ a)", "relative_intensity": 39, "raman_active": false, "kinetic_energy": "O 79%, Ir 19%"}, {"frequency_cm-1": 344, "symmetry": "B1g", "relative_intensity": null, "raman_active": true, "kinetic_energy": "O 98%"}, {"frequency_cm-1": 344, "symmetry": "B1u (∥ c)", "relative_intensity": 0, "raman_active": false, "kinetic_energy": "O 83%"}, {"frequency_cm-1": 361, "symmetry": "Au", "relative_intensity": null, "raman_active": false, "kinetic_energy": "O 100%"}, {"frequency_cm-1": 363, "symmetry": "B3u (∥ a)", "relative_intensity": 2, "raman_active": false, "kinetic_energy": "O 97%"}, {"frequency_cm-1": 372, "symmetry": "B2u (∥ b)", "relative_intensity": 1, "raman_active": false, "kinetic_energy": "O 100%"}, {"frequency_cm-1": 374, "symmetry": "B1u (∥ c)", "relative_intensity": 30, "raman_active": false, "kinetic_energy": "O 85%"}, {"frequency_cm-1": 389, "symmetry": "Ag", "relative_intensity": null, "raman_active": true, "kinetic_energy": "O 92%"}, {"frequency_cm-1": 389, "symmetry": "B2g", "relative_intensity": null, "raman_active": true, "kinetic_energy": "O 93%"}, {"frequency_cm-1": 398, "symmetry": "Ag", "relative_intensity": null, "raman_active": true, "kinetic_energy": "O 95%"}, {"frequency_cm-1": 401, "symmetry": "B1u (∥ c)", "relative_intensity": 7, "raman_active": false, "kinetic_energy": "O 93%"}, {"frequency_cm-1": 406, "symmetry": "B3u (∥ a)", "relative_intensity": 2, "raman_active": false, "kinetic_energy": "O 99%"}, {"frequency_cm-1": 408, "symmetry": "B1u (∥ c)", "relative_intensity": 1, "raman_active": false, "kinetic_energy": "O 99%"}, {"frequency_cm-1": 414, "symmetry": "B3u (∥ a)", "relative_intensity": 5, "raman_active": false, "kinetic_energy": "O 93%"}, {"frequency_cm-1": 420, "symmetry": "B2g", "relative_intensity": null, "raman_active": true, "kinetic_energy": "O 93%"}, {"frequency_cm-1": 561, "symmetry": "B1u (∥ c)", "relative_intensity": 26, "raman_active": false, "kinetic_energy": "O 97%", "motion": "stretches Ir–O"}, {"frequency_cm-1": 564, "symmetry": "Ag", "relative_intensity": null, "raman_active": true, "kinetic_energy": "O 95%", "motion": "stretches Ir–O"}, {"frequency_cm-1": 571, "symmetry": "B2g", "relative_intensity": null, "raman_active": true, "kinetic_energy": "O 94%", "motion": "stretches Ir–O"}, {"frequency_cm-1": 573, "symmetry": "B3u (∥ a)", "relative_intensity": 36, "raman_active": false, "kinetic_energy": "O 98%", "motion": "stretches Ir–O"}, {"frequency_cm-1": 604, "symmetry": "B2u (∥ b)", "relative_intensity": 100, "raman_active": false, "kinetic_energy": "O 97%", "motion": "stretches Ir–O"}, {"frequency_cm-1": 605, "symmetry": "Au", "relative_intensity": null, "raman_active": false, "kinetic_energy": "O 98%", "motion": "stretches Ir–O"}, {"frequency_cm-1": 642, "symmetry": "B1u (∥ c)", "relative_intensity": 68, "raman_active": false, "kinetic_energy": "O 94%", "motion": "stretches Ir–O"}, {"frequency_cm-1": 656, "symmetry": "Ag", "relative_intensity": null, "raman_active": true, "kinetic_energy": "O 93%", "motion": "stretches Ir–O"}, {"frequency_cm-1": 658, "symmetry": "B3g", "relative_intensity": null, "raman_active": true, "kinetic_energy": "O 91%", "motion": "stretches Ir–O"}, {"frequency_cm-1": 660, "symmetry": "B2u (∥ b)", "relative_intensity": 17, "raman_active": false, "kinetic_energy": "O 96%", "motion": "stretches Ir–O"}, {"frequency_cm-1": 660, "symmetry": "B1g", "relative_intensity": null, "raman_active": true, "kinetic_energy": "O 91%", "motion": "stretches Ir–O"}, {"frequency_cm-1": 660, "symmetry": "Au", "relative_intensity": null, "raman_active": false, "kinetic_energy": "O 96%", "motion": "stretches Ir–O"}, {"frequency_cm-1": 663, "symmetry": "B3u (∥ a)", "relative_intensity": 48, "raman_active": false, "kinetic_energy": "O 94%", "motion": "stretches Ir–O"}, {"frequency_cm-1": 695, "symmetry": "B1u (∥ c)", "relative_intensity": 0, "raman_active": false, "kinetic_energy": "O 94%", "motion": "stretches Ir–O"}, {"frequency_cm-1": 702, "symmetry": "B2g", "relative_intensity": null, "raman_active": true, "kinetic_energy": "O 93%", "motion": "stretches Ir–O"}, {"frequency_cm-1": 715, "symmetry": "B3u (∥ a)", "relative_intensity": 11, "raman_active": false, "kinetic_energy": "O 91%", "motion": "stretches Ir–O"}, {"frequency_cm-1": 754, "symmetry": "B2g", "relative_intensity": null, "raman_active": true, "kinetic_energy": "O 96%", "motion": "stretches Ir–O"}, {"frequency_cm-1": 756, "symmetry": "Ag", "relative_intensity": null, "raman_active": true, "kinetic_energy": "O 97%", "motion": "stretches Ir–O"}, {"frequency_cm-1": 768, "symmetry": "B1u (∥ c)", "relative_intensity": 1, "raman_active": false, "kinetic_energy": "O 100%", "motion": "stretches Ir–O"}, {"frequency_cm-1": 769, "symmetry": "B3u (∥ a)", "relative_intensity": 0, "raman_active": false, "kinetic_energy": "O 99%", "motion": "stretches Ir–O"}]}}, "structure": {"cell": {"a": 7.161, "b": 5.487, "c": 11.016}, "sites": [["Sr", "4c", 0.0199, 0.25, 0.2136], ["Sr", "4c", 0.3316, 0.25, 0.9184], ["Ir", "4c", 0.3205, 0.25, 0.5614], ["O", "4a", 0, 0, 0], ["O", "4c", 0.2139, 0.25, 0.3971], ["O", "4c", 0.4581, 0.25, 0.7069], ["O", "8d", 0.1623, 0.0014, 0.6127]], "relaxed_in": "r²SCAN", "starting_structure": "a calculated one from the Alexandria database"}, "ground_state": {"method": "r²SCAN", "program": "dft", "energy_above_hull_meV_per_atom": 2, "magnetic_order": "antiferromagnetic"}, "notes_on_the_results": {"notes": ["No line or strength counts as a value, since the structure is unstable.", "The Born charges, as means over directions and each element's atoms, are 2.75 for Sr, 6.31 for Ir and −2.36 for O. A line's dipole needn't follow from the mean Born charges, since their principal values run from 2.13 to 3.49 for Sr and from −5.60 to −1.11 for O.", "An imaginary frequency means that in r²SCAN the crystal would distort along that vibration. Moving the atoms along the vibration at 95i cm⁻¹ would lower the space group to P2_12_12_1.", "The remaining notes are on the crystal's structure and ground state.", "The ground state's band edges weren't searched for again with spin–orbit coupling, so its gap with that may be too wide.", "Without a U, the gap in r²SCAN of a compound with moments on an open d shell can be several times too narrow."]}, "run_times": {"this_property": ["r²SCAN finite-difference Γ-point phonons with their ground state (32 atoms, 48 k-points, spin-polarised): 12 min on 16 vCPUs (AMD EPYC).", "r²SCAN single point with Berry-phase polarisation, 30 runs (32 atoms, 168 k-points, spin-polarised): 44 s to 4.4 min each on 16 vCPUs, summing to 51 min.", "HSE06 single point (32 atoms, 16 k-points, spin-polarised): 3.0 min on 16 vCPUs (Intel Xeon).", "HSE06 DFPT permittivity and Born charges with their ground state (32 atoms, 16 k-points, further k-points of its own for the field's response, spin-polarised): 26 min on 32 vCPUs (Intel Xeon).", "Together these used 32 vCPU-hours."]}}